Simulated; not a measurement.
{"formula": "CaSn2Se3", "space_group": "Immm", "property": "Seebeck coefficient against doping and temperature", "of": {"carriers": "electrons"}, "method": {"name": "Boltzmann equation at a constant relaxation time, on HSE06's bands with spin–orbit coupling, as our own script fitted them to its levels and r²SCAN's", "program": "The DFT code and BoltzTraP2 26.3.1", "known_error": "In our tests on 16 doped crystals with gaps under 1 eV in r²SCAN, it missed 66 measured coefficients by 20 μV/K in the median, and nine in ten by under 70."}, "notes": ["BoltzTraP2 interpolated the bands from 610 k-points that symmetry leaves distinct, and misses further points near the edges by about 1 meV.", "Each mass is that of one parabolic band with as many electrons and the same conductivity or Seebeck coefficient. Those are of the electrons alone, and count the undoped crystal's own among them.", "The values without an axis are for grains of all orientations side by side.", "While one sign of carrier conducts, the coefficient depends on how the relaxation time changes with energy, and not on its length. The second set of values has scattering in proportion to the density of states, which in doped crystals missed measurements by more, nearly always falling short, and sometimes had the wrong sign.", "Doping only moves the Fermi level in the static crystal's bands, which is crude at 10²¹ per cm³. Phonon drag and polarons are left out, and whether the crystal can be so doped or so heated isn't calculated."], "caution": "Some of these results are doubtful; see the notes after them.", "structure": {"cell": {"a": 4.226, "b": 5.968, "c": 12.741}, "sites": [["Ca", "2a", 0, 0, 0], ["Sn", "4i", 0, 0, 0.3342], ["Se", "2d", 0.5, 0, 0.5], ["Se", "4j", 0.5, 0, 0.1629]], "relaxed_in": "r²SCAN+rVV10", "starting_structure": "a calculated one from the Alexandria database"}, "values": {"net_doping_per_cm3": [1e+18, 1e+19, 1e+20, 1e+21], "seebeck_coefficient_microvolt_per_K": {"300 K": [-401, -217, -102, -30], "600 K": [-536, -343, -178, -60], "900 K": [-396, -413, -232, -89]}, "seebeck_coefficient_with_scattering_by_density_of_states_microvolt_per_K": {"300 K": [-327, -141, -21, -12], "600 K": [-429, -237, -80, -23], "900 K": [-117, -300, -134, -36]}, "seebeck_coefficient_by_axis_microvolt_per_K": {"a": {"300 K": [-426, -246, -130, -33], "600 K": [-577, -383, -206, -65], "900 K": [-410, -443, -256, -93]}, "b": {"300 K": [-398, -214, -97, -28], "600 K": [-530, -337, -172, -57], "900 K": [-399, -407, -227, -86]}, "c": {"300 K": [-395, -209, -92, -31], "600 K": [-522, -330, -166, -66], "900 K": [-365, -403, -226, -100]}}, "conductivity_over_relaxation_time_1e18_per_ohm_m_s": {"300 K": [0.14, 1.4, 12, 76], "600 K": [0.12, 1.2, 11, 73], "900 K": [0.14, 1.0, 9.4, 70]}, "conductivity_over_relaxation_time_by_axis_1e18_per_ohm_m_s": {"a": {"300 K": [0.049, 0.5, 5.8, 52], "600 K": [0.055, 0.55, 5.7, 51], "900 K": [0.077, 0.55, 5.5, 48]}, "b": {"300 K": [0.32, 3.1, 25, 150], "600 K": [0.25, 2.5, 22, 140], "900 K": [0.29, 2.1, 19, 140]}, "c": {"300 K": [0.067, 0.65, 4.8, 26], "600 K": [0.051, 0.5, 4.2, 26], "900 K": [0.058, 0.4, 3.7, 26]}}, "undoped_seebeck_coefficient_microvolt_per_K": {"600 K": 52, "900 K": 31}, "undoped_seebeck_coefficient_with_scattering_by_density_of_states_microvolt_per_K": {"600 K": 351, "900 K": 262}, "undoped_seebeck_coefficient_by_axis_microvolt_per_K": {"a": {"600 K": 125, "900 K": 42}, "b": {"600 K": 22, "900 K": 19}, "c": {"600 K": 102, "900 K": 72}}, "undoped_conductivity_over_relaxation_time_1e18_per_ohm_m_s": {"600 K": 0.0052, "900 K": 0.1}, "undoped_conductivity_over_relaxation_time_by_axis_1e18_per_ohm_m_s": {"a": {"600 K": 0.0027, "900 K": 0.059}, "b": {"600 K": 0.011, "900 K": 0.21}, "c": {"600 K": 0.0024, "900 K": 0.045}}, "undoped_carriers_of_each_sign_per_cm3": {"600 K": 1.9e+16, "900 K": 4.5e+17}, "fermi_level_above_the_conduction_band_bottom_eV": {"300 K": [-0.05, 0.02, 0.13, 0.37], "600 K": [-0.18, -0.05, 0.09, 0.36], "900 K": [-0.32, -0.16, 0.04, 0.34]}, "conductivity_mass_in_electron_masses": {"300 K": [0.19, 0.2, 0.24, 0.37], "600 K": [0.24, 0.24, 0.27, 0.38], "900 K": [0.28, 0.28, 0.3, 0.4]}, "seebeck_mass_in_electron_masses": {"300 K": [0.49, 0.52, 0.79, 0.99], "600 K": [0.7, 0.72, 0.85, 1.0], "900 K": [0.84, 0.85, 0.91, 1.0]}, "highest_power_factor_over_relaxation_time_1e10_W_per_m_K2_s": {"300 K": 13, "600 K": 37, "900 K": 64}, "doping_at_that_power_factor_per_cm3": {"300 K": 2e+20, "600 K": 3e+20, "900 K": 4e+20}, "seebeck_coefficient_at_that_power_factor_microvolt_per_K": {"300 K": -86, "600 K": -125, "900 K": -142}, "with_a_coefficient_of_at_least_100_microvolt_per_K": {"highest_power_factor_over_relaxation_time_1e10_W_per_m_K2_s": {"300 K": 12}, "doping_at_that_power_factor_per_cm3": {"300 K": 1e+20}, "seebeck_coefficient_at_that_power_factor_microvolt_per_K": {"300 K": -100}}, "gap_of_these_bands_eV": 0.72}, "ground_state": {"method": "r²SCAN+rVV10", "program": "dft", "energy_above_hull_meV_per_atom": 54, "magnetic_order": "none"}, "notes_on_the_results": {"notes": ["The bands are r²SCAN's, corrected by a fit to HSE06's own levels at 47 k-points. Near the edges the fit misses a point that is left out of it by about 2 meV, on average.", "The bands have a gap of 0.72 eV, against a gap of 0.56 eV in r²SCAN with spin–orbit coupling. HSE06 was made self-consistent on a thin k-mesh, which can widen a narrow gap by about 0.05 eV.", "Within 0.3 eV of their bottom, the conduction bands have minima at the zone-boundary point k = (0.5, 0.5, 0) (2 valleys) and at a point near k = (0, 0.56, 0.15) (2 valleys, 0.10 eV higher). Here k is in the reciprocal axes of the conventional cell. Valleys with a barrier of under 15 meV between them count as one.", "The undoped crystal's own electrons and holes change the coefficient by 10 μV/K or more up to 10¹⁸ per cm³ at 900 K, and the second set's often at heavier doping and lower temperature too. Those values hang on the gap, and on giving electrons and holes the same relaxation time.", "The undoped values hang on the gap, and the coefficient above all on the assumption that electrons and holes have the same relaxation time. At 600 K they hold only for a perfect crystal, since a real one's defects can outnumber so few carriers. At 300 K the gap is too wide for the sums to give them.", "The highest power factor is sought among the dopings of 10¹⁷ to 10²¹ per cm³ that give the coefficient the carriers' own sign, and leave the Fermi level within 0.5 eV of the gap. At 300 K its coefficient is under 100 μV/K in size, so the carriers' own conduction of heat would leave a poor thermoelectric.", "The remaining notes are on the crystal's structure and ground state.", "At its size, the gap in r²SCAN+rVV10 is typically 20 to 40% too narrow, by our tests, and can be under half the real one."]}, "run_times": {"this_property": ["r²SCAN single point, 2 runs (6 atoms): 7 s (64 k-points) and 9 s (243 k-points) on 4 vCPUs (AMD EPYC).", "r²SCAN single point with band energies, 5 runs (6 atoms, 64 k-points): from 6 s (bands at 22 k-points) to 10 s (bands at 80 k-points) on 4 vCPUs (AMD EPYC), summing to 37 s.", "r²SCAN+SOC single point with band energies, 6 runs (6 atoms, 64 k-points): from 7 s (bands at 50 k-points) to 22 s (bands at 126 k-points) on 16 vCPUs, summing to 90 s.", "r²SCAN+SOC single point with band energies (6 atoms, 64 k-points, bands at 11 k-points): 21 s on 4 vCPUs (Intel Xeon).", "Gaussian-process model of a hybrid's correction to the bands, 3 runs: 2 s each on 4 vCPUs (AMD EPYC), summing to 6 s.", "HSE06+SOC single point with band energies, 2 runs (6 atoms, 32 k-points, light settings): 76 s (bands at 20 k-points) and 98 s (bands at 16 k-points) on 16 vCPUs (Intel Xeon).", "BoltzTraP2, band interpolation and Boltzmann transport (6 atoms, 5 bands, 610 irreducible k-points): 24 s on 4 vCPUs (AMD EPYC).", "BoltzTraP2, band interpolation and search for valleys (6 atoms, 5 bands, 610 irreducible k-points): 16 s on 4 vCPUs (AMD EPYC).", "Together these used 78 vCPU-minutes."]}}